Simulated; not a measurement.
{"series": "Capture at the levels of v_F in fluorite CaF₂", "what_changes": "the charge", "about": "These values are gathered from the members' own records, and the series may have further members that aren't given here. A pair of members is compared in the methods that have both. The methods disagree on it if two put it in opposite orders, each by more than any stated margin, and it's otherwise too close to tell if one is within that margin. Signs are counted likewise. A percentage is null where the mean size is within the margin. Agreement between methods doesn't show that they're right.", "quantities": [{"quantity": "the level above the valence band, in eV", "methods_and_checks": ["DFT, in supercells of 120 to 224 sites, with the screened hybrid HSE06, r²SCAN with 1/ε∞ of exact exchange (DD-r²SCAN), the middle-range hybrid HISS and plain r²SCAN. Each has its own band edges and its own curves, along the line between the two charges' minima. A small v is a vacancy. HSE06's levels passed their lab check, missing 55 measured ones, mostly in Si, Ge and GaN, by 0.13 eV on average (10% of the gap), while HISS's and r²SCAN's failed it. HSE06's differences within a host missed by 0.14 eV, nearly their own mean size, its only three in oxides were about 0.4 eV too shallow, and no gate oxide or silicon nitride was checked."], "members": [{"member": "(+1/0)", "HSE06": 7.66, "DD-r²SCAN": 9.92, "HISS": 8.58, "r²SCAN": 6.47}, {"member": "(0/-1)", "HSE06": 8.55, "DD-r²SCAN": 11.06, "HISS": 9.57, "r²SCAN": 7.49}], "agreement": {"margin": 0.03, "all methods": {"on_each_member's_sign": {"agree": 2, "disagree": 0}, "on_each_pair's_order": {"agree": 1, "disagree": 0}}, "DD-r²SCAN against HSE06": {"on_each_member's_sign": {"agree": 2, "disagree": 0}, "on_each_pair's_order": {"agree": 1, "disagree": 0}, "mean_difference": 2.38, "mean_absolute_difference_as_percent_of_the_mean_size": 29.4, "mean_absolute_difference_in_changes_between_members_as_percent_of_their_mean_size": 28.1}, "HISS against HSE06": {"on_each_member's_sign": {"agree": 2, "disagree": 0}, "on_each_pair's_order": {"agree": 1, "disagree": 0}, "mean_difference": 0.97, "mean_absolute_difference_as_percent_of_the_mean_size": 12.0, "mean_absolute_difference_in_changes_between_members_as_percent_of_their_mean_size": 11.2}, "r²SCAN against HSE06": {"on_each_member's_sign": {"agree": 2, "disagree": 0}, "on_each_pair's_order": {"agree": 1, "disagree": 0}, "mean_difference": -1.13, "mean_absolute_difference_as_percent_of_the_mean_size": 13.9, "mean_absolute_difference_in_changes_between_members_as_percent_of_their_mean_size": 14.6}}}, {"quantity": "the mean of the two charges' relaxation energies, in eV", "methods_and_checks": ["DFT, in supercells of 120 to 224 sites, with the screened hybrid HSE06, r²SCAN with 1/ε∞ of exact exchange (DD-r²SCAN), the middle-range hybrid HISS and plain r²SCAN. Each has its own band edges and its own curves, along the line between the two charges' minima. A small v is a vacancy. These missed their lab check: 20 in HSE06, mostly in GaN, were too large by 0.17 eV on average (53% of their mean), as an offset and not a factor, though changes within a host were good to 28%."], "members": [{"member": "(+1/0)", "note": "HSE06's and r²SCAN's rest on an extended curve.", "HSE06": 1.96, "DD-r²SCAN": 2.06, "HISS": 2.01, "r²SCAN": 1.86}, {"member": "(0/-1)", "HSE06": 1.24, "DD-r²SCAN": 1.32, "HISS": 1.29, "r²SCAN": 1.13}], "agreement": {"margin": 0.03, "all methods": {"on_each_member's_sign": {"agree": 2, "disagree": 0}, "on_each_pair's_order": {"agree": 1, "disagree": 0}}, "DD-r²SCAN against HSE06": {"on_each_member's_sign": {"agree": 2, "disagree": 0}, "on_each_pair's_order": {"agree": 1, "disagree": 0}, "mean_difference": 0.09, "mean_absolute_difference_as_percent_of_the_mean_size": 5.6, "mean_absolute_difference_in_changes_between_members_as_percent_of_their_mean_size": 2.8}, "HISS against HSE06": {"on_each_member's_sign": {"agree": 2, "disagree": 0}, "on_each_pair's_order": {"agree": 1, "disagree": 0}, "mean_difference": 0.05, "mean_absolute_difference_as_percent_of_the_mean_size": 3.1, "mean_absolute_difference_in_changes_between_members_as_percent_of_their_mean_size": 0.0}, "r²SCAN against HSE06": {"on_each_member's_sign": {"agree": 2, "disagree": 0}, "on_each_pair's_order": {"agree": 1, "disagree": 0}, "mean_difference": -0.105, "mean_absolute_difference_as_percent_of_the_mean_size": 6.6, "mean_absolute_difference_in_changes_between_members_as_percent_of_their_mean_size": 1.4}}}, {"quantity": "the classical barrier to capturing an electron, in eV, where the level is in the gap and the curves give one under 2.5", "methods_and_checks": ["DFT, in supercells of 120 to 224 sites, with the screened hybrid HSE06, r²SCAN with 1/ε∞ of exact exchange (DD-r²SCAN), the middle-range hybrid HISS and plain r²SCAN. Each has its own band edges and its own curves, along the line between the two charges' minima. A small v is a vacancy. These missed their lab check: half of 16 in HSE06 were 0.12 to 2.3 eV where the measured activation energy is under 0.09, so a high one doesn't show that the real capture is slow."], "members": [{"member": "(+1/0)", "note": "HSE06's, DD-r²SCAN's and r²SCAN's rest on an extended curve.", "HSE06": 0.0, "DD-r²SCAN": 0.08, "HISS": 0.0, "r²SCAN": 0.01}, {"member": "(0/-1)", "HSE06": 0.02, "DD-r²SCAN": 0.04, "HISS": 0.01, "r²SCAN": 0.07}], "agreement": {"margin": 0.03, "all methods": {"on_each_member's_sign": {"agree": 0, "disagree": 0, "too_close_to_tell": 2}, "on_each_pair's_order": {"agree": 0, "disagree": 1}}, "DD-r²SCAN against HSE06": {"on_each_member's_sign": {"agree": 0, "disagree": 0, "too_close_to_tell": 2}, "on_each_pair's_order": {"agree": 0, "disagree": 0, "too_close_to_tell": 1}, "mean_difference": 0.05, "mean_absolute_difference_as_percent_of_the_mean_size": null, "mean_absolute_difference_in_changes_between_members_as_percent_of_their_mean_size": null}, "HISS against HSE06": {"on_each_member's_sign": {"agree": 0, "disagree": 0, "too_close_to_tell": 2}, "on_each_pair's_order": {"agree": 0, "disagree": 0, "too_close_to_tell": 1}, "mean_difference": -0.005, "mean_absolute_difference_as_percent_of_the_mean_size": null, "mean_absolute_difference_in_changes_between_members_as_percent_of_their_mean_size": null}, "r²SCAN against HSE06": {"on_each_member's_sign": {"agree": 0, "disagree": 0, "too_close_to_tell": 2}, "on_each_pair's_order": {"agree": 0, "disagree": 0, "too_close_to_tell": 1}, "mean_difference": 0.03, "mean_absolute_difference_as_percent_of_the_mean_size": null, "mean_absolute_difference_in_changes_between_members_as_percent_of_their_mean_size": null}}}]}